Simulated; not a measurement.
{"formula": "Ba2InGa3", "space_group": "Cm", "property": "relaxed structure and formation energy", "method": {"name": "r²SCAN", "program": "dft", "known_error": "On alloys and other crystals with few anions or none in our tests, it missed measured formation enthalpies by 0.05 eV per atom and volumes by 1.5% on average. Its competing phases and elements may have used any of our builds. Put on one zero, their energies agreed within 0.13 meV per atom in nine of ten, but about one magnetic run in fifty ended in another state."}, "notes": ["A learned potential took the relaxation's first steps, and DFT finished it. No distortion of lower symmetry was looked for, except any that an order of spins or orbitals brings, so the crystal may be unstable against one.", "The hull is built from a list of measured and predicted phases of these elements, in the same method. Most of those were relaxed by a learned potential and then loosely by DFT, which in a few left the potential's cell as it was.", "The states at the Fermi level are averaged over about 0.1 eV.", "A label such as Ba1 counts that element's sites, in the structure's order.", "The formation energy is relative to bcc Ba, tetragonal In and α-Ga.", "Our list of phases has no other structure of this formula, so none was compared."], "values": {"formation_energy_eV_per_atom": -0.553, "energy_above_hull_meV_per_atom": 43, "cohesive_energy_eV_per_atom": 3.05, "band_gap_eV": 0.0, "states_at_fermi_level_per_eV_per_atom": 0.16, "unenhanced_sommerfeld_coefficient_mJ_per_K2_per_mol_of_atoms": 0.37, "density_g_per_cm3": 6.01, "volume_Å3_per_atom": 27.59, "magnetic_order": "none", "dimensions_of_bonding": 3, "is_polar": true, "nearest_neighbours_Å": {"Ga–Ga": 2.73, "In–Ga": 2.92, "Ba–Ga": 3.34, "Ba–In": 3.37}, "neighbours": {"Ba1": "9 Ga at 3.34 to 3.73 Å, 3 In (1 at 3.50 and 2 at 3.76 Å) and 2 Ba at 3.98 Å", "Ba2": "3 In (2 at 3.37 and 1 at 3.50 Å), 9 Ga at 3.37 to 3.85 Å and 2 Ba at 3.98 Å", "In": "4 Ga (1 at 2.92, 2 at 2.93 and 1 at 2.96 Å) and 6 Ba (2 at 3.37, 2 at 3.50 and 2 at 3.76 Å)", "Ga1": "3 Ga (1 at 2.83 and 2 at 2.87 Å), 1 In at 2.92 Å and 6 Ba at 3.37 to 3.85 Å", "Ga2": "2 Ga at 2.73 and 2.83 Å, 2 In at 2.93 Å and 6 Ba at 3.34 to 3.75 Å", "Ga3": "3 Ga (1 at 2.73 and 2 at 2.87 Å), 1 In at 2.96 Å and 6 Ba at 3.37 to 3.73 Å"}, "lowest_mixture_of_other_formulas": [{"formula": "BaGa2", "space_group": "P6/mmm", "share_of_atoms": 0.75, "formation_energy_eV_per_atom": -0.577, "structure_is_from": "the Materials Project"}, {"formula": "BaIn2", "space_group": "Imma", "share_of_atoms": 0.25, "formation_energy_eV_per_atom": -0.655, "structure_is_from": "the Materials Project"}], "energy_above_that_mixture_meV_per_atom": 43}, "structure": {"cell": {"a": 11.463, "b": 5.007, "c": 7.977, "beta": 133.69}, "sites": [["Ba", "2a", 0, 0, 0], ["Ba", "2a", 0.4989, 0, 0.6106], ["In", "2a", 0.1768, 0, 0.5743], ["Ga", "2a", 0.3334, 0, 0.0574], ["Ga", "2a", 0.6748, 0, 0.382], ["Ga", "2a", 0.8197, 0, 0.2188]], "relaxed_in": "r²SCAN", "before_relaxation": {"source": "a calculated one from the Alexandria database", "space_group": "Cm", "cell": {"a": 11.598, "b": 5.057, "c": 8.109, "beta": 134.05}, "sites": [["Ba", "2a", 0, 0, 0], ["Ba", "2a", 0.4989, 0, 0.6059], ["In", "2a", 0.1793, 0, 0.5739], ["Ga", "2a", 0.3318, 0, 0.0546], ["Ga", "2a", 0.6775, 0, 0.3832], ["Ga", "2a", 0.8176, 0, 0.2123]]}}, "notes_on_the_results": {"notes": ["No moments survive from a start with parallel spins.", "Its electrons could fill whole bands, but these overlap the next by at least 0.91 eV."]}, "run_times": {"relaxation_and_ground_state": ["The learned potential PET-MAD, first guess at the structure, which DFT may not use (6 atoms): 13 s on 4 vCPUs (AMD EPYC).", "r²SCAN single point, 4 runs (6 atoms): from 12 s (180 k-points, light settings) to 37 s (560 k-points) on 4 vCPUs (AMD EPYC), summing to 88 s.", "r²SCAN relaxation (6 atoms, 256 k-points, 5 steps): 12 s on 16 vCPUs (AMD EPYC).", "r²SCAN single point with band energies (6 atoms, 288 k-points, bands at 368 k-points): 21 s on 16 vCPUs (AMD EPYC).", "Together these used 16 vCPU-minutes."]}}